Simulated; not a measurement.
{"formula": "Cu2HgSiTe4", "space_group": "I-42m", "property": "a calculation that gave no result", "of": {"calculation": "band gap's change with temperature"}, "method": {"name": "the non-adiabatic theory of Allen, Heine and Cardona, with r²SCAN's electrons and harmonic phonons from displaced atoms in a supercell", "program": "dft"}, "notes": ["The remaining notes are on the crystal's structure and ground state.", "The ground state's two gaps alone don't show whether spin–orbit coupling has inverted the bands.", "r²SCAN+rVV10 puts Cu's and Ag's filled d levels too high, so such a compound's gap is typically 0.6 to 1.1 eV too narrow, and can close.", "With spin–orbit coupling a gap in r²SCAN+rVV10 is usually too narrow, unless the bands are inverted, so it needn't be nearer the real one than the gap without."], "structure": {"cell": {"a": 6.117, "c": 11.78}, "sites": [["Cu", "4d", 0, 0.5, 0.25], ["Hg", "2a", 0, 0, 0], ["Si", "2b", 0, 0, 0.5], ["Te", "8i", 0.2295, 0.2295, 0.3646]], "relaxed_in": "r²SCAN+rVV10", "starting_structure": "a calculated one from the Materials Project"}, "ground_state": {"method": "r²SCAN+rVV10", "program": "dft", "energy_above_hull_meV_per_atom": 0, "magnetic_order": "none"}, "notes_on_the_results": {"notes": ["The long polar waves need the crystal's Born charges, which couldn't be had. The response to a field didn't converge with the k-points."]}, "run_times": {"this_calculation": ["r²SCAN single point (8 atoms, 200 k-points): 23 s on 4 vCPUs (Intel Xeon).", "r²SCAN DFPT permittivity and Born charges with their ground state (8 atoms, 200 k-points, 800-point k-mesh for the field's response in a reduced basis): 5.8 min on 16 vCPUs (Intel Xeon).", "r²SCAN DFPT permittivity and Born charges with their ground state (8 atoms, 800 k-points, 1,920-point k-mesh for the field's response in a reduced basis): 26 min on 32 vCPUs (AMD EPYC).", "The learned potential PET-OMAD, relaxation, and quasi-harmonic phonons in supercells (8-atom unit cell): 1.8 min on 4 vCPUs (Intel Xeon).", "r²SCAN+rVV10 single point, 7 runs (8 atoms, 200 k-points): 29 to 42 s each on 4 vCPUs (Intel Xeon), summing to 4.0 min.", "r²SCAN+rVV10 single point with band energies, 7 runs (8 atoms, 5×5×5 k-mesh, bands at 70 k-points): 51 to 89 s each on 4 vCPUs (Intel Xeon), summing to 7.0 min.", "The learned potential PET-MAD, relaxation, and quasi-harmonic phonons in supercells (8-atom unit cell): 2.6 min on 4 vCPUs (Intel Xeon).", "Together these used 17 vCPU-hours."]}}